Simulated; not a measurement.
{"formula": "GaP", "crystal": "GaP", "space_group": "F-43m", "property": "how much a point defect lowers the lattice thermal conductivity", "of": {"defect": "H on P's site", "site": "4c (0.25, 0.25, 0.25)", "charge": 2, "unpaired_electrons": 0, "guest's_distance_from_that_site_in_r²SCAN_Å": 0.65, "masses_amu": {"H": 1.0, "P": 31.0}, "1e20_per_cm3_as_percent_of_the_atoms": 0.2}, "series": ["Defects on P's site in GaP, at a charge of +2, as scatterers of heat", "H on P's site in GaP, at each charge, as a scatterer of heat", "H on P's site in different crystals, at a charge of +2, as a scatterer of heat"], "method": {"programs": "VASP 6.6.1 for the forces, phono3py 4.13 for three-phonon scattering and the Boltzmann equation, FourPhonon 1.3 for four-phonon scattering, and our own scripts for the sum over the three lowest branches, isotope scattering (by Tamura's formula), relaxations, force constants and T-matrix", "steps": ["The defect's spin and starting structure were taken from a separate search of ours in VASP, among several structures. By that search's energies in r²SCAN, set against HSE06's band edges, this is its stable charge for Fermi levels from 0 to 0.74 eV above the valence-band top, in a gap of 2.26 eV.", "It was relaxed in r²SCAN in supercells of 64 and 216 sites, and from r²SCAN's structure in HSE06 and in PBEsol in 64, each at that method's own lattice constants, in a uniform background charge. Since one k-point can distort a defect in the small supercell, r²SCAN relaxed it there with 4 symmetric ones, and the force that one alone then leaves was taken out of the other two methods' relaxations. Its distances and stretching constants are given for the large supercell in r²SCAN, and for the small one in the other two.", "In each of those, force constants were calculated for the guest and its first neighbours, and for any far-moved or spin-bearing atoms and their neighbours, by moves of ±0.02 Å, with symmetry used for equivalent atoms. In r²SCAN's small supercell that was done for the nearest 17 atoms, out to about the second neighbours, and every method takes the outer ones' part from there. HSE06 and PBEsol take the change from the small supercell to the large one from r²SCAN. Further out, to about 11 Å, the change in the force constants comes from the defect's strain and the pure crystal's third-order constants.", "Each phonon's rate of scattering is the T-matrix's, which holds to all orders for one defect in an endless crystal (after Mingo and others, 2010). It's averaged over the defect's orientations, multiplied by the concentration, and added to the phonon's other rates. A rate that is given for a frequency is a weighted mean over the phonons within about 12% of it, each scaled to it as the fourth power (or within about 20% and as the square, for the pure crystal's). So near a sharp resonance it can be far from the rate at that very frequency. Mass and bonds interfere, so their separate parts don't add up to the whole. A resonance here is a frequency at which one scattering channel's phase shift rises through an odd multiple of π/2, where that channel scatters as strongly as it can. It may be sharp or very broad, and is counted only if the shift goes on by at least 0.1π before it falls back. The shifts are found with the crystal's spectrum smoothed over about 0.2% of its highest frequency, so a resonance that needs a sharper feature of that spectrum, such as a flat band's edge, isn't counted. In 200 tests on coarser grids of frequencies and wavevectors, 96% gave the same result within 3%. In the others the lowest resonance moved by up to 60%, or was found on only one grid.", "The pure crystal was relaxed in each method, at 0 K and with no thermal expansion. HSE06's was relaxed in r²SCAN with the hybrid's change in the forces and stress added, as found in a supercell of 64 atoms.", "Its harmonic force constants come from moving each atom by ±0.02 Å, in r²SCAN in a supercell of 216 atoms. HSE06's and PBEsol's are those, plus the method's own difference from r²SCAN in 64 atoms. Each supercell has one k-point, away from Γ, and a cutoff of 420 eV. The host's Ga has its d shell in the PAW core. The dipoles' long-range part has VASP's Born charges in PBEsol, and the electronic permittivity in r²SCAN from our DFT code. It's multiplied by 1.02 in HSE06 and 0.89 in PBEsol, as fitted to their distant force constants.", "Its third- and fourth-order constants were fitted to the forces in small, randomly shaken supercells, in r²SCAN and in PBEsol. HSE06 has no fit of its own. It takes r²SCAN's, with the third order multiplied by 1.01, the ratio of the two methods' cubic forces in one shaken supercell.", "The conductivity is the lattice's alone, with three-phonon, four-phonon and natural isotope scattering, and is a mean over directions unless one is named. Relaxation times were summed over a mesh of 29,791 wavevectors, except in the three lowest branches, which our own script summed over 6,000 distinct ones that crowd towards Γ. There the three- and four-phonon rates are interpolated, with the three-phonon ones near Γ calculated on meshes two and four times as fine. For longer waves than were calculated, both are taken to fall as the square of the frequency. What the full solution of the Boltzmann equation adds to the relaxation times' result was taken from a mesh of 9,261 wavevectors, and the tunnelling between branches was added."], "known_error": "This method missed our pass mark against measurements at 300 K. For 11 impurities that give few free carriers, r²SCAN's added thermal resistivity is typically off by a factor of 1.6, either way, where the mark was 1.5. The worst three are off by 2.5 to 3, and the conductivity itself typically by 22%. Of 21 pairs of their samples that differ clearly, 15 are in the right order. A twelfth impurity gave no result. It's much worse for dopants that give free carriers. For five in Si, 3C-SiC and GaN, the measured added resistivity is typically four times r²SCAN's, and can be far more, probably because the carriers' own scattering is left out. So these values aren't those of a crystal with that many free carriers. The change in the force constants is cut off beyond the nearest atoms, in every method alike. Against r²SCAN's own forces for a frozen sound wave, on ten dopants, that put the bonds' part of the scattering off by about 10% in the middle of the acoustic band, and by a typical factor of 1.5 (2.7 at worst) at the lowest frequencies tested, either way. Against published calculations of 12 defects, r²SCAN's added resistivity is within 40% for nine. For three shallow dopants it's about two to four times smaller than theirs, which we haven't explained."}, "results": {"r²SCAN": {"mean_conductivity_at_300_K_without_free_carriers_W_per_m_K": {"pure": 103, "1e17 per cm³": 100, "1e18 per cm³": 86.5, "1e19 per cm³": 53.0, "1e20 per cm³": 24.2, "1e21 per cm³": 8.56}, "defects_per_cm3_that_lower_it_by": {"a tenth": 5.4e+17, "half": 1.1e+19}, "with_1e20_defects_per_cm3": {"fall_at_300_K_percent": 76, "added_thermal_resistivity_at_300_K_m_K_per_kW": 32, "conductivity_at_300_K_with_part_of_the_scattering_W_per_m_K": {"the change of mass alone": 90.5, "the change of the bonds alone": 23.7}, "other_conductivities_W_per_m_K": {"at 200 K": {"pure": 173, "with_defects": 33.2}, "at 400 K": {"pure": 71.1, "with_defects": 19.5}, "at 600 K": {"pure": 42.1, "with_defects": 14.4}, "with boundaries that limit free paths to 20 nm, at 300 K": {"pure": 8.03, "with_defects": 5.35}, "with boundaries that limit free paths to 100 nm, at 300 K": {"pure": 22.3, "with_defects": 9.24}, "with boundaries that limit free paths to 1000 nm, at 300 K": {"pure": 58.9, "with_defects": 13.6}}, "below_which_half_of_the_heat_is_carried_by_relaxation_times_at_300_K": {"frequency_THz": {"pure": 2.1}, "free_path_nm": {"pure": 770}}, "mean_scattering_rates_of_phonons_at_300_K_per_ns": {"0.5 THz": {"by_the_defects": 0.17, "by_their_mass_alone": 0.0016, "by_their_bonds_alone": 0.18, "in_the_pure_crystal": 0.77}, "1 THz": {"by_the_defects": 3.7, "by_their_mass_alone": 0.027, "by_their_bonds_alone": 4.8, "in_the_pure_crystal": 5.0}, "1.5 THz": {"by_the_defects": 37, "by_their_mass_alone": 0.15, "by_their_bonds_alone": 130, "in_the_pure_crystal": 3.6}, "2 THz": {"by_the_defects": 170, "by_their_mass_alone": 0.53, "by_their_bonds_alone": 110, "in_the_pure_crystal": 3.9}, "3 THz": {"by_the_defects": 91, "by_their_mass_alone": 4.6, "by_their_bonds_alone": 90, "in_the_pure_crystal": 28}, "4 THz": {"by_the_defects": 75, "by_their_mass_alone": 5.4, "by_their_bonds_alone": 63, "in_the_pure_crystal": 160}}}, "lowest_resonance": {"frequency_THz": 2.2}, "the_guest's_neighbours": [{"to": "1 Ga", "distance_Å": 1.64, "stretching_constant_eV_per_Å2": 7.7}, {"to": "3 Ga", "distance_Å": 3.07, "stretching_constant_eV_per_Å2": -0.5}], "P's_neighbours_in_the_pure_crystal": [{"to": "4 Ga", "distance_Å": 2.37, "stretching_constant_eV_per_Å2": 6.4}], "principal_stiffnesses_against_moving_that_atom_alone_eV_per_Å2": {"H": [1.1, 1.1, 8.7], "P in the pure crystal": [13.1, 13.1, 13.1]}}, "HSE06": {"mean_conductivity_at_300_K_without_free_carriers_W_per_m_K": {"pure": 113, "1e17 per cm³": 110, "1e18 per cm³": 94.4, "1e19 per cm³": 57.0, "1e20 per cm³": 25.7, "1e21 per cm³": 9.12}, "defects_per_cm3_that_lower_it_by": {"a tenth": 5.1e+17, "half": 1e+19}, "with_1e20_defects_per_cm3": {"fall_at_300_K_percent": 77, "added_thermal_resistivity_at_300_K_m_K_per_kW": 30, "conductivity_at_300_K_with_part_of_the_scattering_W_per_m_K": {"the change of mass alone": 98.5, "the change of the bonds alone": 25.1}, "other_conductivities_W_per_m_K": {"at 200 K": {"pure": 189, "with_defects": 35.2}, "at 400 K": {"pure": 78.3, "with_defects": 20.8}, "at 600 K": {"pure": 46.7, "with_defects": 15.4}, "with boundaries that limit free paths to 20 nm, at 300 K": {"pure": 8.41, "with_defects": 5.54}, "with boundaries that limit free paths to 100 nm, at 300 K": {"pure": 23.6, "with_defects": 9.61}, "with boundaries that limit free paths to 1000 nm, at 300 K": {"pure": 63.2, "with_defects": 14.2}}, "below_which_half_of_the_heat_is_carried_by_relaxation_times_at_300_K": {"frequency_THz": {"pure": 2.1}, "free_path_nm": {"pure": 840}}, "mean_scattering_rates_of_phonons_at_300_K_per_ns": {"0.5 THz": {"by_the_defects": 0.17, "by_their_mass_alone": 0.0016, "by_their_bonds_alone": 0.17, "in_the_pure_crystal": 0.75}, "1 THz": {"by_the_defects": 3.5, "by_their_mass_alone": 0.026, "by_their_bonds_alone": 4.5, "in_the_pure_crystal": 4.4}, "1.5 THz": {"by_the_defects": 34, "by_their_mass_alone": 0.14, "by_their_bonds_alone": 110, "in_the_pure_crystal": 3.4}, "2 THz": {"by_the_defects": 170, "by_their_mass_alone": 0.51, "by_their_bonds_alone": 120, "in_the_pure_crystal": 3.5}, "3 THz": {"by_the_defects": 96, "by_their_mass_alone": 4.5, "by_their_bonds_alone": 93, "in_the_pure_crystal": 24}, "4 THz": {"by_the_defects": 76, "by_their_mass_alone": 5.7, "by_their_bonds_alone": 66, "in_the_pure_crystal": 120}}}, "lowest_resonance": {"frequency_THz": 2.6}, "the_guest's_neighbours": [{"to": "1 Ga", "distance_Å": 1.63, "stretching_constant_eV_per_Å2": 8.0}, {"to": "3 Ga", "distance_Å": 3.07, "stretching_constant_eV_per_Å2": -0.6}], "P's_neighbours_in_the_pure_crystal": [{"to": "4 Ga", "distance_Å": 2.37, "stretching_constant_eV_per_Å2": 6.7}], "principal_stiffnesses_against_moving_that_atom_alone_eV_per_Å2": {"H": [1.1, 1.1, 8.9], "P in the pure crystal": [13.5, 13.5, 13.5]}}, "PBEsol": {"mean_conductivity_at_300_K_without_free_carriers_W_per_m_K": {"pure": 98.3, "1e17 per cm³": 95.4, "1e18 per cm³": 79.9, "1e19 per cm³": 48.2, "1e20 per cm³": 21.7, "1e21 per cm³": 7.44}, "defects_per_cm3_that_lower_it_by": {"a tenth": 4.1e+17, "half": 9.3e+18}, "with_1e20_defects_per_cm3": {"fall_at_300_K_percent": 78, "added_thermal_resistivity_at_300_K_m_K_per_kW": 36, "conductivity_at_300_K_with_part_of_the_scattering_W_per_m_K": {"the change of mass alone": 85.3, "the change of the bonds alone": 21.9}, "other_conductivities_W_per_m_K": {"at 200 K": {"pure": 168, "with_defects": 29.2}, "at 400 K": {"pure": 66.4, "with_defects": 17.6}, "at 600 K": {"pure": 38.3, "with_defects": 13.0}, "with boundaries that limit free paths to 20 nm, at 300 K": {"pure": 8.13, "with_defects": 5.38}, "with boundaries that limit free paths to 100 nm, at 300 K": {"pure": 22.0, "with_defects": 8.98}, "with boundaries that limit free paths to 1000 nm, at 300 K": {"pure": 56.3, "with_defects": 12.3}}, "below_which_half_of_the_heat_is_carried_by_relaxation_times_at_300_K": {"frequency_THz": {"pure": 2.0}, "free_path_nm": {"pure": 760}}, "mean_scattering_rates_of_phonons_at_300_K_per_ns": {"0.5 THz": {"by_the_defects": 0.38, "by_their_mass_alone": 0.002, "by_their_bonds_alone": 0.42, "in_the_pure_crystal": 0.88}, "1 THz": {"by_the_defects": 11, "by_their_mass_alone": 0.033, "by_their_bonds_alone": 22, "in_the_pure_crystal": 3.4}, "1.5 THz": {"by_the_defects": 200, "by_their_mass_alone": 0.19, "by_their_bonds_alone": 180, "in_the_pure_crystal": 3.5}, "2 THz": {"by_the_defects": 130, "by_their_mass_alone": 0.76, "by_their_bonds_alone": 71, "in_the_pure_crystal": 5.6}, "3 THz": {"by_the_defects": 81, "by_their_mass_alone": 7.4, "by_their_bonds_alone": 82, "in_the_pure_crystal": 32}, "4 THz": {"by_the_defects": 76, "by_their_mass_alone": 7.5, "by_their_bonds_alone": 54, "in_the_pure_crystal": 110}}}, "lowest_resonance": {"frequency_THz": 1.7}, "the_guest's_neighbours": [{"to": "1 Ga", "distance_Å": 1.66, "stretching_constant_eV_per_Å2": 7.0}, {"to": "3 Ga", "distance_Å": 3.03, "stretching_constant_eV_per_Å2": -0.6}], "P's_neighbours_in_the_pure_crystal": [{"to": "4 Ga", "distance_Å": 2.37, "stretching_constant_eV_per_Å2": 6.5}], "principal_stiffnesses_against_moving_that_atom_alone_eV_per_Å2": {"H": [0.9, 0.9, 7.7], "P in the pure crystal": [12.5, 12.5, 12.5]}}}, "agreement": "At 300 K, 1e20 of these defects per cm³ lower the mean conductivity by 76% in r²SCAN, 77% in HSE06 and 78% in PBEsol. So the methods agree closely on the added resistivity, whose largest value is 1.20 times the smallest. Beside that of the P that it replaces, the guest's mean stiffness is 72% lower in r²SCAN, 73% lower in HSE06 and 75% lower in PBEsol. In every method the change of the bonds alone scatters more than that of mass. The lowest resonance is at 2.2 THz in r²SCAN, 2.6 THz in HSE06 and 1.7 THz in PBEsol.", "structure": {"host": {"cell_in_Å": {"r²SCAN": {"a": 5.467}, "HSE06": {"a": 5.463}, "PBEsol": {"a": 5.474}}, "sites_in_r²SCAN": [["Ga", "4a", 0.0, 0.0, 0.0], ["P", "4c", 0.25, 0.25, 0.25]], "starting_structure": "a measured one from the Crystallography Open Database"}, "the_guest's_place_in_r²SCAN_as_fractions_of_the_cell": [0.182, 0.318, 0.318], "nearby_atoms_in_r²SCAN_in_Å_from_the_guest_with_x_along_a_and_y_in_the_plane_of_a_and_b": [["H", 0.0, 0.0, 0.0], ["Ga", -0.95, 0.95, 0.95], ["Ga", -1.26, -1.98, -1.98], ["Ga", 1.98, 1.26, -1.98], ["Ga", 1.98, -1.98, 1.26], ["P", -2.34, 2.34, -0.37], ["P", -2.34, -0.37, 2.34], ["P", 0.37, 2.34, 2.34], ["P", 3.13, 2.39, -0.34], ["P", -2.39, -3.13, -0.34], ["P", -2.39, -0.34, -3.13], ["P", 0.34, 2.39, -3.13], ["P", 3.13, -0.34, 2.39], ["P", 0.34, -3.13, 2.39]]}, "notes": {"on all the methods": ["These values are for this defect alone, spread at random, with no clusters or precipitates. The higher concentrations may be far more than the crystal can dissolve.", "A charged defect comes with free carriers or with other defects that balance its charge, and their own scattering is left out, as is any heat that carriers conduct. For a shallow dopant, the free carriers can scatter more than the dopant does.", "The charge's pull on the ions is included only within the supercell. In 16 tests in r²SCAN, carrying it on to 11 Å by Coulomb's law typically raised the added resistivity by about 10% (from −4 to +21%), so it's probably a little low here, unless other charges screen that pull. The rates at the lowest frequencies typically rose by half, and at most nearly threefold, while some others fell. In 56 more tests it moved the lowest resonance by over 10% in about a tenth, and at most by a factor of two.", "In r²SCAN the guest has moved 0.7 Å off the site of the P that it replaces, so it isn't a plain substitution.", "Spin–orbit coupling is left out.", "In r²SCAN, the added resistivity at 1e20 per cm³ changes by 0.35% without the finest mesh of wavevectors, by relaxation times, and by 1.2% if the second neighbours' own force constants come from the strain alone.", "The pure crystal's own force constants and scattering rates were calculated once beforehand, in 113 core-hours, which the runs below leave out.", "VASP prints its BRMIX warning once in a charged cell's first, rough run, since that starts from neutral atoms' density. That one is harmless."], "on r²SCAN": ["The guest is held so loosely that it would move by 0.21 Å (root mean square) along its softest direction at 300 K, against 0.08 Å in the pure crystal. Harmonic force constants describe that poorly, so these values are rough.", "Left free, it lost some of the symmetry of r²SCAN's structure in the small supercell, but gained under 1 meV by that. The single k-point lacks that symmetry too and is the likely cause, so it was relaxed again with the symmetry held, and that is the structure used."], "on HSE06": ["The guest is held so loosely that it would move by 0.20 Å (root mean square) along its softest direction at 300 K, against 0.08 Å in the pure crystal. Harmonic force constants describe that poorly, so these values are rough."], "on PBEsol": ["The guest is held so loosely that it would move by 0.25 Å (root mean square) along its softest direction at 300 K, against 0.09 Å in the pure crystal. Harmonic force constants describe that poorly, so these values are rough.", "Left free, it lost some of the symmetry of r²SCAN's structure in the small supercell, but gained under 1 meV by that. The single k-point lacks that symmetry too and is the likely cause, so it was relaxed again with the symmetry held, and that is the structure used."]}, "run_times": ["r²SCAN relaxation in VASP, 3 runs (64 to 216 atoms): 714 to 1,435 s each on 32 vCPUs (AMD EPYC, Intel Xeon).", "r²SCAN relaxation in VASP (64 atoms): 61 s on 16 vCPUs (AMD EPYC).", "r²SCAN force constants in VASP (64 atoms): 1,215 s on 16 vCPUs (AMD EPYC).", "the change in the force constants, and the supercell's stability, 4 runs: 1 to 2 s each on 4 vCPUs (AMD EPYC, Intel Xeon).", "r²SCAN force constants in VASP, 5 runs (216 atoms): 1,086 to 1,657 s each on 32 vCPUs (AMD EPYC, Intel Xeon).", "the change in the force constants, matched between the supercells, 3 runs: 1 to 2 s each on 4 vCPUs (AMD EPYC).", "the T-matrix, and the Boltzmann equation in phono3py, 3 runs: 262 to 423 s each on 16 vCPUs (AMD EPYC, Intel Xeon).", "the scattering's phase shifts, for any resonances, 3 runs: 77 to 123 s each on 16 vCPUs (AMD EPYC, Intel Xeon).", "HSE06 relaxation in VASP (64 atoms): 543 s on 16 vCPUs (AMD EPYC).", "HSE06 force constants in VASP, 2 runs (64 atoms): 829 to 1,540 s each on 16 vCPUs (AMD EPYC, Intel Xeon).", "PBEsol relaxation in VASP, 2 runs (64 atoms): 125 to 126 s each on 16 vCPUs (AMD EPYC).", "PBEsol force constants in VASP (64 atoms): 376 s on 16 vCPUs (AMD EPYC)."]}